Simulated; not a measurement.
{"formula": "Bi4TeS5", "space_group": "C2/m", "property": "Seebeck coefficient against doping and temperature", "of": {"carriers": "electrons"}, "method": {"name": "Boltzmann equation at a constant relaxation time, on HSE06's bands with spin–orbit coupling, as our own script fitted them to its levels and r²SCAN's", "program": "The DFT code and BoltzTraP2 26.3.1", "known_error": "In our tests on 16 doped crystals with gaps under 1 eV in r²SCAN, it missed 66 measured coefficients by 20 μV/K in the median, and nine in ten by under 70. Our checks add no k-points between the lines that a note describes, so a value can occasionally be off by several times what they show, above all where many bands cross near an edge, as in a supercell."}, "notes": ["The undoped values hang on the gap, and the coefficient above all on the assumption that electrons and holes have the same relaxation time. At 300 K they hold only for a perfect crystal, since a real one's defects can outnumber so few carriers.", "Each mass is that of one parabolic band with as many electrons and the same conductivity or Seebeck coefficient. Those are of the electrons alone, and count the undoped crystal's own among them.", "While one sign of carrier conducts, the coefficient depends on how the relaxation time changes with energy, and not on its length. The second set of values has scattering in proportion to the density of states, which in doped crystals missed measurements by more, nearly always falling short, and sometimes had the wrong sign.", "The highest power factor is sought among the dopings of 10¹⁷ to 10²¹ per cm³ that give the coefficient the carriers' own sign, and leave the Fermi level within 0.5 eV of the gap.", "Doping only moves the Fermi level in the static crystal's bands, which is crude at 10²¹ per cm³. Phonon drag and polarons are left out, and whether the crystal can be so doped or so heated isn't calculated.", "The remaining notes are on the crystal's structure and ground state.", "The ground state's two gaps alone don't show whether spin–orbit coupling has inverted the bands.", "Without spin–orbit coupling, the gap in r²SCAN+rVV10 of a compound of Pb, Bi or Po can be far wider than the real one, as it is in PbTe and Bi₂Te₃.", "With spin–orbit coupling a gap in r²SCAN+rVV10 is usually too narrow, unless the bands are inverted, so it needn't be nearer the real one than the gap without."], "caution": "Some of these results are doubtful; see the notes after them.", "values": {"net_doping_per_cm3": [1e+18, 1e+19, 1e+20, 1e+21], "seebeck_coefficient_microvolt_per_K": {"300 K": [-383, -205, -64, null], "600 K": [-253, -281, -116, null], "900 K": [-160, -207, -155, null]}, "seebeck_coefficient_with_scattering_by_density_of_states_microvolt_per_K": {"300 K": [-285, -116, -42, null], "600 K": [-294, -216, -76, null], "900 K": [-221, -212, -106, null]}, "seebeck_coefficient_by_axis_microvolt_per_K": {"best conducting": {"300 K": [-366, -190, -59, null], "600 K": [-309, -272, -110, null], "900 K": [-214, -234, -150, null]}, "second": {"300 K": [-415, -233, -70, null], "600 K": [-348, -303, -123, null], "900 K": [-241, -263, -163, null]}, "third": {"300 K": [null, null, null, null], "600 K": [477, 23, null, null], "900 K": [371, 366, -98, null]}}, "conductivity_over_relaxation_time_1e18_per_ohm_m_s": {"300 K": [0.26, 2.4, 18, null], "600 K": [0.53, 2.0, 16, null], "900 K": [2.5, 3.2, 15, null]}, "conductivity_over_relaxation_time_by_axis_1e18_per_ohm_m_s": {"best conducting": {"300 K": [0.5, 4.5, 29, null], "600 K": [0.86, 3.4, 26, null], "900 K": [3.8, 5.0, 23, null]}, "second": {"300 K": [0.25, 2.6, 25, null], "600 K": [0.59, 2.5, 22, null], "900 K": [2.9, 4.0, 20, null]}, "third": {"300 K": [null, null, null, null], "600 K": [0.14, 0.088, null, null], "900 K": [0.84, 0.62, 0.54, null]}}, "undoped_seebeck_coefficient_microvolt_per_K": {"300 K": -275, "600 K": -181, "900 K": -152}, "undoped_seebeck_coefficient_with_scattering_by_density_of_states_microvolt_per_K": {"300 K": -447, "600 K": -285, "900 K": -221}, "undoped_seebeck_coefficient_by_axis_microvolt_per_K": {"best conducting": {"300 K": -404, "600 K": -271, "900 K": -210}, "second": {"300 K": -403, "600 K": -288, "900 K": -235}, "third": {"300 K": 689, "600 K": 452, "900 K": 368}}, "undoped_conductivity_over_relaxation_time_1e18_per_ohm_m_s": {"300 K": 0.0053, "600 K": 0.45, "900 K": 2.5}, "undoped_conductivity_over_relaxation_time_by_axis_1e18_per_ohm_m_s": {"best conducting": {"300 K": 0.0094, "600 K": 0.69, "900 K": 3.7}, "second": {"300 K": 0.0046, "600 K": 0.47, "900 K": 2.9}, "third": {"300 K": 0.0019, "600 K": 0.18, "900 K": 0.87}}, "undoped_carriers_of_each_sign_per_cm3": {"300 K": 1.4e+16, "600 K": 1.7e+18, "900 K": 1.2e+19}, "fermi_level_above_the_conduction_band_bottom_eV": {"300 K": [-0.04, 0.03, 0.15, null], "600 K": [-0.12, -0.03, 0.13, null], "900 K": [-0.1, -0.07, 0.1, null]}, "conductivity_mass_in_electron_masses": {"300 K": [0.11, 0.12, 0.16, null], "600 K": [0.14, 0.15, 0.17, null], "900 K": [0.17, 0.17, 0.19, null]}, "seebeck_mass_in_electron_masses": {"300 K": [0.42, 0.47, 0.47, null], "600 K": [0.47, 0.48, 0.47, null], "900 K": [0.48, 0.48, 0.47, null]}, "highest_power_factor_over_relaxation_time_1e10_W_per_m_K2_s": {"300 K": 12, "600 K": 24, "900 K": 35}, "doping_at_that_power_factor_per_cm3": {"300 K": 3e+19, "600 K": 5e+19, "900 K": 1e+20}, "seebeck_coefficient_at_that_power_factor_microvolt_per_K": {"300 K": -140, "600 K": -162, "900 K": -153}, "gap_of_these_bands_eV": 0.33}, "structure": {"cell": {"a": 17.809, "b": 4.118, "c": 8.388, "beta": 105.87}, "sites": [["Bi", "4i", 0.186, 0, 0.1182], ["Bi", "4i", 0.4797, 0, 0.7108], ["Te", "2a", 0, 0, 0], ["S", "2c", 0, 0, 0.5], ["S", "4i", 0.338, 0, 0.1209], ["S", "4i", 0.3309, 0, 0.6523]], "relaxed_in": "r²SCAN+rVV10", "starting_structure": "a calculated one from the Alexandria database"}, "ground_state": {"method": "r²SCAN+rVV10", "program": "dft", "energy_above_hull_meV_per_atom": 134, "magnetic_order": "none"}, "notes_on_the_results": {"notes": ["The bands are r²SCAN's, corrected by a fit to HSE06's own levels at 37 k-points. Near the edges the fit misses a point that is left out of it by about 4 meV, on average.", "The bands have a gap of 0.33 eV, against a gap of 0.19 eV in r²SCAN with spin–orbit coupling. HSE06 was made self-consistent on a thin k-mesh, which can widen a narrow gap by about 0.05 eV.", "Within 0.3 eV of their bottom, the conduction bands have minima at Γ (one valley), at the zone-boundary point k = (1, 0, 0) (one valley, 0.03 eV higher) and at the zone-boundary point k = (0.5, 0.5, 0) (2 valleys, 0.05 eV higher). Here k is in the reciprocal axes of the conventional cell. Valleys with a barrier of under 15 meV between them count as one. Where two bands cross, the interpolation can make the crossing look like a valley.", "The sums count the calculated bands' states within 1.2 eV of the band edges, with BoltzTraP2's limit on the Fermi function's argument (fd._FD_XMAX) set to 60. For the second set, our script finds the mean squared velocity at each energy in bins of 0.005 meV, on up to eight randomly shifted k-meshes.", "BoltzTraP2 interpolated the bands from 1,461 k-points that symmetry leaves distinct, and misses further points near the edges by about 1 meV. The crystal's lattice planes lie up to 8.6 Å apart, so each k-point near a band edge was put on a line of 12 across the zone, at right angles to those planes. As a check, the sums were repeated with lines of half as many, and with a Fourier series that is smoother from one line to the next, each time with other random shifts. That changes the given tables of Seebeck coefficients and conductivities by 5% or less, with a coefficient's size taken as at least 86 μV/K and at most 500. The values along an axis are null wherever it conducts under 2% as well as the best, since the fit's errors of a few meV can exceed the bands' own dispersion along it.", "The undoped crystal's own electrons and holes change the coefficient by 10 μV/K or more up to 10¹⁹ per cm³ at 600 K and up to 10¹⁹ at 900 K, and the second set's often at heavier doping and lower temperature too. Those values hang on the gap, and on giving electrons and holes the same relaxation time.", "A Seebeck coefficient is also null where the Fermi level would lie over 0.5 eV beyond the gap, which wasn't calculated.", "The values without an axis are for grains of all orientations side by side. In so low a symmetry the axes are the conductivity's principal ones, which are found anew at each doping and temperature. It can conduct under 5% as well along the third as it does at best, so the coefficient there is of little use, and a few carriers of the other sign can set it."]}, "run_times": {"this_property": ["r²SCAN single point, 2 runs (10 atoms): 9 s (36 k-points) and 11 s (135 k-points) on 4 vCPUs (Intel Xeon).", "r²SCAN single point with band energies, 2 runs (10 atoms, 96 k-points): 11 s (bands at 66 k-points) and 29 s (bands at 157 k-points) on 4 vCPUs (AMD EPYC 9R45).", "r²SCAN+SOC single point with band energies, 10 runs (10 atoms, 80 k-points): from 12 s (bands at 11 k-points) to 47 s (bands at 111 k-points) on 16 vCPUs (AMD EPYC), summing to 5.0 min.", "Gaussian-process model of a hybrid's correction to the bands, 3 runs: 2 s each on 4 vCPUs (AMD EPYC), summing to 6 s.", "HSE06+SOC single point with band energies, 2 runs (10 atoms, 15 k-points, light settings): 97 s (bands at 13 k-points) and 1.9 min (bands at 18 k-points) on 16 vCPUs (AMD EPYC).", "r²SCAN+SOC single point with band energies, 7 runs (10 atoms, 80 k-points): from 69 s to 1.9 min (both of those: bands at 129 k-points) on 16 vCPUs (Intel Xeon), summing to 10 min.", "BoltzTraP2, band interpolation and Boltzmann transport, 3 runs (10 atoms, 8 bands): from 32 s to 79 s (both of those: 1,461 irreducible k-points) on 4 vCPUs (Intel Xeon), summing to 2.9 min.", "BoltzTraP2, band interpolation and search for valleys (10 atoms, 8 bands, 566 irreducible k-points): 21 s on 4 vCPUs (Intel Xeon).", "Together these used 5.3 vCPU-hours."]}}